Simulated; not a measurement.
{"formula": "FeAl2SnO6", "space_group": "P1", "property": "Mössbauer parameters", "of": {"nucleus": "119Sn"}, "method": {"name": "r²SCAN", "program": "dft", "known_error": "In our tests its isomer shifts missed 27 measured ones by 0.12 mm/s on average, and its splittings were typically a quarter off, and too large for tin(II)."}, "notes": ["The parameters are for atoms at rest. Velocities are for the γ ray of 23.87 keV. They are calculated without the U, on the structure and in the magnetic order that r²SCAN+U gave. The splitting has the sign of eQVzz, for the excited level's tabulated quadrupole moment Q of −132 mb (Stone, IAEA, INDC(NDS)-0833, 2021).", "The hyperfine field rests on the calculated magnetic order, leaves out its orbital and dipolar parts, and isn't given as a value. At Sb in Pd₂MnSb it was 15% too large (Phys. Rev. C 13, OSTI 7362589).", "The isomer shift is against CaSnO₃ or SnO₂, from the density at the nucleus by a straight line that is fitted to the measured shifts of 27 sites. How well it ranks similar crystals hasn't been tested.", "Spin–orbit coupling is left out, which can move the gradients at and beside Sn. In our tests it moved some heavy elements' by next to nothing, and Bi's in Bi₂Se₃ by over half.", "The gradients are those of the magnetic state, whose order, uneven filling of the orbitals or slight distortion can give a site a gradient or an asymmetry that the structure's symmetry forbids.", "The remaining notes are on the crystal's structure and ground state.", "In our tests on oxides, the gap in r²SCAN with a U missed measured ones by 0.5 eV on average, and was about as often too wide as too narrow.", "r²SCAN+U can choose the wrong magnetic order, or give one to a crystal that really has none."], "caution": "The crystal's structure or ground state is in some doubt; see the notes after the results.", "values": {"sites": {"Sn": {"isomer_shift_mm_per_s": 0.28, "quadrupole_splitting_mm_per_s": -0.51, "Vzz_1e21_V_per_m2": 6.17, "asymmetry": 0.19, "Vzz_axis": "at 73° to its shortest bond (to O)", "contact_hyperfine_field_T": null}}}, "structure": {"cell": {"a": 5.034, "b": 5.062, "c": 5.322, "alpha": 117.78, "beta": 90.49, "gamma": 119.8}, "sites": [["Fe", "1a", 0, 0, 0], ["Al", "1a", 0.2206, 0.4342, 0.6487], ["Al", "1a", 0.7217, 0.4351, 0.1446], ["Sn", "1a", 0.5108, 0.0137, 0.5177], ["O", "1a", 0.0894, 0.529, 0.3589], ["O", "1a", 0.3554, 0.2827, 0.8505], ["O", "1a", 0.4416, 0.2719, 0.3512], ["O", "1a", 0.578, 0.9151, 0.8521], ["O", "1a", 0.8375, 0.9157, 0.3586], ["O", "1a", 0.9405, 0.5031, 0.8501]], "relaxed_in": "r²SCAN+U (U = 2.5 eV on Fe)", "starting_structure": "a calculated one from the Alexandria database"}, "ground_state": {"method": "r²SCAN+U", "program": "dft", "energy_above_hull_meV_per_atom": 80, "magnetic_order": "antiferromagnetic"}, "notes_on_the_results": {"notes": ["At Sn the calculation gives a contact hyperfine field of size 0.2 T.", "By Löwdin's projections, Sn's valence shell holds 0.80 s and 1.43 p electrons, of which the p orbital along the axis of Vzz holds 0.47 electrons, and the two across it 0.48 each on average. These counts move charge from anions to cations, so they compare only between sites with like neighbours, and to about 0.03 electron. In our tests an imbalance of under 0.2 electron followed the gradient poorly. In a few test crystals an s electron was worth about +3.6 mm/s of shift, and a p electron −0.4.", "The remaining notes are on the crystal's structure and ground state.", "The electrons with a U may settle in several states, and this is the lowest that a search found in this cell."]}, "run_times": {"this_property": ["r²SCAN single point, 3 runs (20 atoms, spin-polarised): from 33 s (60 k-points) to 91 s (224 k-points) on 16 vCPUs (AMD EPYC), summing to 3.4 min.", "r²SCAN single point with electric field gradients (20 atoms, 224 k-points, spin-polarised): 69 s on 16 vCPUs (AMD EPYC).", "Together these used 73 vCPU-minutes."]}}